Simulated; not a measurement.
{"property": "capture of carriers at a defect's level", "host": "crystalline InGaZnO₄, with Ga and Zn ordered in rows", "formula": "InGaZnO4", "space_group": "P2/m", "defect": "W on a site of In next to a vacancy of Zn", "symbol": "W_In–v_Zn", "level": "(+1/0)", "lies_on": "site 1 of In's 2 kinds (6 O at a mean 2.19 Å in the crystal)", "series": ["Capture at the levels of W_In–v_Zn in crystalline InGaZnO₄, with Ga and Zn ordered in rows", "Capture at the (+1/0) level of W_In in crystalline InGaZnO₄, with Ga and Zn ordered in rows, alone and with a neighbouring defect", "Capture at the (+1/0) level of v_Zn in crystalline InGaZnO₄, with Ga and Zn ordered in rows, alone and with a neighbouring defect"], "method": "Every value is calculated by DFT, and not measured, in our plane-wave PAW DFT code. Each is under its method's name: the screened hybrid HSE06; DD-r²SCAN, which is r²SCAN with a share of 1/ε∞ = 0.247 of unscreened exact exchange; the middle-range hybrid HISS; or plain r²SCAN, whose gap is too narrow. The cell has 168 sites, on r²SCAN's lattice, with one mean-value k-point and smooth cutoffs centred on 510 eV (HSE06 and HISS) and 540 eV (DD-r²SCAN and r²SCAN). Each charge's start came from a search of many sites, shapes and spins in r²SCAN and HSE06, on an earlier build. HSE06 relaxed those starts. To find two states that a downhill path joins, one charge's structure is then given the other charge and relaxed. Each method relaxed both states at those spins, and followed each along the line through the minima, with closed shells kept unpolarised. Lower electronic states were searched for at both minima's structures, and not at the other points. The points take a looser SCF tolerance than the default, which moved a test's energy by under 0.2 meV. Where the carrier leaves its orbital on the defect, the difference of the two curves is extended as a straight line. Levels have Kumagai and Oba's correction (Phys. Rev. B 89, 195205), and count from that method's own band edges. The ions beyond the cell are added, as a second vibration that a point charge displaces, to the relaxation energies, Huang–Rhys factors, light, barriers and cross-sections. Cross-sections follow Alkauskas, Yan and Van de Walle (Phys. Rev. B 90, 075202), on each method's anharmonic curves. All take HSE06's electron–phonon coupling with the bands within 26 meV of the edge, uncorrected for the cell's charge, and a point charge's Sommerfeld factor at HSE06's harmonic mean mass. That analysis is by our own code. There is no spin–orbit coupling, dispersion term, vibrational entropy or narrowing of the gap by vibrations.", "lab_check": {"result": "This kind missed most of the marks that were set before it was compared with measurements. Only its levels passed. The figures are HSE06's, mostly for Si, Ge and GaN, and no gate oxide or silicon nitride was checked.", "levels": "Passed in HSE06 and DD-r²SCAN, and missed in the other two. 55 of 57 were found, and missed by 0.13 eV on average (10% of the gap), and by up to 0.67. DD-r²SCAN's missed by 0.13, HISS's by 0.18 and r²SCAN's by 0.28. Differences within a host missed by 0.14 eV, which is 90% of their mean size, though those over 0.2 eV had the right sign in 93% of pairs. The only three in oxides (Ga₂O₃ and ZnO) were all about 0.4 eV too shallow (34 to 71% of their depth). HSE06's gaps of GaN and AlN are 8% too narrow, and the other hybrids' 5 to 16% too wide. Oxides' gaps may be further off.", "relaxation_energies": "Missed. 20 were too large by 0.17 eV on average (53% of the measured mean), as an offset and not a factor, and the other hybrids' were larger still. In GaN about 0.07 eV of that comes from how the measured ones are defined. Changes within a host were good to 28%, and those over 0.1 eV had the right sign in 96% of pairs. Ten phonon energies were 37% too low, largely as they leave out the ions beyond the cell.", "light": "Missed. All 16 energies were too low, by 0.45 eV on average (17%; DD-r²SCAN's missed by 12% and HISS's by 11%) and by up to 1.3 in ZnO, though changes over 0.2 eV within a host all had the right sign. Ten widths in GaN were within 11% on average, but their order was unreliable.", "cross_sections": "Missed badly. 30 of 44 got a value. The 16 that release under three times their relaxation energy were off by a median factor of 10, and by up to 10⁵. The other 14 were off by a median factor of about 6,000, and by up to 10¹⁰ or more, nearly all too low, as were all 7 at attractive centres.", "barriers": "Missed. The cross-sections' own had a value for only 11, which missed by 0.02 eV on average, or as much as their size. Of the 16 classical barriers on the curves, 8 were under 0.1 eV, and the rest were 0.12 to 2.3 eV. So a high barrier or a small cross-section here doesn't show that the real capture is slow."}, "known_error": "A random sample, of 69 levels of 25 defects, was repeated in HSE06 in a cell about twice as large, at one k-point. In gaps over 2 eV the levels moved by 0.3% of the gap on average, the relaxation energies by 1.5% of their mean and the barriers by 5% of theirs. In narrower gaps those were 1.3%, 7% and 27%, the last mostly in a few cases. Cross-sections typically moved under twofold, but at worst by over 10⁵ (in Ge). By the later, fuller set of those repeats, about one in nine distances between the minima, and one in seven Huang–Rhys factors, moved by 10% or more. Searching 26 crossings in all coordinates changed their barriers by about 20% of their mean, and lowered 5 by over 0.1 eV. In a small cell, VASP's HSE06 repeated 172 sums of the two relaxation energies to 0.3% of their mean in the wider gaps, and to 0.5% in the narrower. In one more it ended in another electronic state, and was 55% higher. A barrier that rests on an extended curve is rough. Searching 61 defects again, with three times the random moves, found a lower state at 7 of their 183 stable charges (4%).", "definitions": "Q is the mass-weighted distance along the straight line from the higher charge's minimum (x = 0) to the lower's (x = 1). A charge's relaxation energy is its energy at the other's structure above its own minimum. Its phonon energy is from the cell's curvature along Q about that minimum, and its Huang–Rhys factor counts the phonons in its relaxation. A barrier on the curves is the least classical energy at which the two states meet, with the carrier at its band's edge. Tunnelling or a crossing off the line can make a real activation energy far lower, and a repulsive centre's field adds to it. Marcus's is (released − λ)²/4λ, for the mean relaxation energy λ, where the two are within twofold. A capture is inverted if it releases more than the final charge's relaxation energy. Light's energies are vertical ones, between the level and that band's edge. They're given where they lie in the gap and both charges keep the carrier on the defect, and don't show that it glows. A width is at half height, for a Gaussian. It takes one vibration along the line for all those in the cell, and so is narrower than they would give wherever soft and stiff ones both take part. A cross-section is for direct capture by many phonons alone, into one final structure, and is the coefficient over √(3kT/m), with the density-of-states mass. It leaves out capture through excited or hydrogen-like states, other vibrations, Auger capture and light, so a real one can be far larger. The carrier is taken to be in its band, though many oxides trap holes by themselves. A host's atom between the sites, with an empty site beside it, has sometimes just swung aside by about 1 Å, with its bonds whole. A small v is a vacancy.", "notes_with_values_in_HSE06_unless_they_name_another_method": ["Some of these results are doubtful; see the notes after them."], "band_gap_eV": {"HSE06": 3.02, "DD-r²SCAN": 4.08, "HISS": 4.04, "r²SCAN": 1.79}, "level_above_valence_band_eV": {"HSE06": 2.77, "DD-r²SCAN": 3.19, "HISS": 3.11, "r²SCAN": 1.98}, "distance_between_the_minima_u½Å": {"HSE06": 2.03, "DD-r²SCAN": 2.43, "HISS": 2.58, "r²SCAN": 1.8}, "longest_move_of_an_atom_Å": {"HSE06": 0.15, "DD-r²SCAN": 0.23, "HISS": 0.25, "r²SCAN": 0.11}, "part_of_each_relaxation_energy_from_ions_beyond_the_cell_eV": 0.26, "states": [{"charge": 1, "net_spin_μB": 0, "structure_in_HSE06": "One W lies 0.58 Å from a 6-fold site of In, with 7 O at 1.80 to 2.41 Å. A 5-fold site of Zn is empty, 3.10 Å from the W.", "relaxation_energy_eV": {"HSE06": 0.89, "DD-r²SCAN": 0.96, "HISS": 1.01, "r²SCAN": 0.79}, "phonon_energy_meV": {"HSE06": 37, "DD-r²SCAN": 33, "HISS": 32, "r²SCAN": 38}, "Huang_Rhys_factor": {"HSE06": 21.0, "DD-r²SCAN": 25.0, "HISS": 27.0, "r²SCAN": 18.0}}, {"charge": 0, "net_spin_μB": 1, "structure_in_HSE06": "One W lies 0.59 Å from a 6-fold site of In, with 7 O at 1.87 to 2.59 Å. A 5-fold site of Zn is empty, 3.12 Å from the W.", "relaxation_is_a_rough_one_from_an_extended_curve_in": "r²SCAN", "relaxation_energy_eV": {"HSE06": 0.9, "DD-r²SCAN": 0.98, "HISS": 1.04, "r²SCAN": 0.75}, "phonon_energy_meV": {"HSE06": 36, "DD-r²SCAN": 32, "HISS": 31, "r²SCAN": 37}, "Huang_Rhys_factor": {"HSE06": 21.0, "DD-r²SCAN": 26.0, "HISS": 29.0, "r²SCAN": 17.0}}], "electron_capture": {"reaction": "W_In–v_Zn(+1) + e⁻ → W_In–v_Zn(0)", "centre": "attractive", "energy_released_eV": {"HSE06": 0.25, "DD-r²SCAN": 0.89, "HISS": 0.93, "r²SCAN": -0.19}, "barrier_on_the_curves_eV": {"DD-r²SCAN": 0.0, "HISS": 0.0}, "Marcus's_barrier_eV": {"HSE06": 0.12, "DD-r²SCAN": 0.0, "HISS": 0.0, "r²SCAN": 0.3}, "absorbed_light_that_frees_the_carrier_eV": {"HSE06": 1.14, "DD-r²SCAN": 1.85, "HISS": 1.94, "r²SCAN": 0.6}, "doubts_on_the_cross_section": "An attractive centre often captures much faster through its hydrogen-like states.", "direct_multiphonon_cross_section_at_300_K_cm²": {"HSE06": 8.6e-17, "DD-r²SCAN": 1.3e-14, "HISS": 1.4e-14, "r²SCAN": 2.8e-20}, "its_range_among_the_hybrids_in_decades": 2.2, "in_HSE06": {"coupling_eV_per_u½Å": 0.017, "coupling_taken_at": "W_In–v_Zn(0)", "Sommerfeld_factor_at_300_K": 6.9, "coefficient_at_300_K_cm³_per_s": 2e-09, "cross_section_cm²": {"150 K": 2.8e-17, "450 K": 1.5e-16}, "its_activation_energy_near_300_K_eV": 0.04}}, "hole_capture": {"reaction": "W_In–v_Zn(0) + h⁺ → W_In–v_Zn(+1)", "centre": "neutral", "energy_released_eV": {"HSE06": 2.77, "DD-r²SCAN": 3.19, "HISS": 3.11, "r²SCAN": 1.98}, "Marcus's_barrier_eV": {"HSE06": 0.99, "DD-r²SCAN": 1.28, "HISS": 1.07, "r²SCAN": 0.48}, "emitted_light_eV": {"HSE06": 1.88, "DD-r²SCAN": 2.23, "HISS": 2.1, "r²SCAN": 1.19}, "its_width_at_0_K_eV": {"HSE06": 0.47, "DD-r²SCAN": 0.46, "HISS": 0.47, "r²SCAN": 0.45}, "doubts_on_the_cross_section": "In HSE06 the capture releases over three times its relaxation energy, where one vibration gives far too little, and other routes usually take over. The coupling along the line is very weak, as it is where symmetry forbids it, so other vibrations, or a band just past the edge, may carry the capture.", "direct_multiphonon_cross_section_at_300_K_cm²": {"HSE06": "under 1e-24", "DD-r²SCAN": "under 1e-24", "HISS": "under 1e-24", "r²SCAN": 2e-21}, "in_HSE06": {"coupling_eV_per_u½Å": 0.002, "coupling_taken_at": "W_In–v_Zn(+1)", "Sommerfeld_factor_at_300_K": 1.0}}, "agreement_between_methods": {"the_level_lies": {"in the gap's upper half": "HSE06, DD-r²SCAN and HISS", "outside the gap": "r²SCAN"}, "the_lower_barrier_on_the_curves_is": {"the electron's": "HSE06, DD-r²SCAN, HISS and r²SCAN"}, "the_electron's_capture_is": {"not inverted": "HSE06, DD-r²SCAN, HISS and r²SCAN"}, "the_hole's_capture_is": {"inverted": "HSE06, DD-r²SCAN, HISS and r²SCAN"}, "range_of_λ_among_the_hybrids_as_percent_of_its_mean": 13}, "atoms_in_HSE06": {"orbital_that_takes_the_carrier": "By Löwdin's projections at x = 0.5 and one k-point, which can make like atoms differ, it has 66% on W1 (mostly d) and 5% on O1 (mostly p), and 1% on the half of the atoms that is furthest from the defect.", "bonds_and_near_distances_that_change_most_Å_from_+1_to_0": ["O9–W1 2.405 → 2.593", "O1–In1 2.288 → 2.171", "O1–O4 2.552 → 2.658", "O2–W1 1.891 → 1.985", "O1–O10 4.444 → 4.532", "O1–In2 2.251 → 2.163", "Zn1–O2 2.182 → 2.096", "O3–Ga1 2.120 → 2.038", "O1–O7 3.166 → 3.230"], "shortest_distances_between_a_vacancy's_neighbours_Å": ["O–O 2.55 → 2.66 (3.07 in the perfect crystal)", "O–O 2.81 → 2.81 (2.72 in the perfect crystal)", "O–O 3.07 → 3.07 (2.92 in the perfect crystal)", "O–O 3.17 → 3.23 (2.97 in the perfect crystal)", "O–O 3.30 → 3.34 (3.07 in the perfect crystal)", "O–O 3.53 → 3.53 (2.72 in the perfect crystal)"], "columns": "atom | place at x = 0, in Å from the defect's middle | move to x = 1, in Å | moments at x = 0 and 1, in μB | Bader charges likewise", "nearest_atoms": ["W1 | 0.03 0.97 -1.21 | 0.05 0.02 0.01 | 0.00 0.77 | 3.17 2.83", "O1 | -0.08 -0.78 -0.81 | 0.01 -0.07 -0.10 | 0.00 0.03 | -1.09 -1.17", "O2 | -1.65 1.76 -0.83 | -0.04 0.06 0.02 | 0.00 0.03 | -1.22 -1.27", "O3 | 1.69 1.85 -0.75 | 0.07 0.07 0.05 | 0.00 0.02 | -1.25 -1.28", "O4 | 0.05 1.22 0.78 | 0.01 -0.01 0.00 | 0.00 0.01 | -1.22 -1.23", "O5 | 1.77 -1.93 1.66 | 0.01 0.01 0.00 | 0.00 0.00 | -1.31 -1.31", "O7 | -1.84 -2.01 1.51 | -0.01 -0.01 0.01 | 0.00 0.00 | -1.31 -1.32", "O8 | 1.43 0.13 -2.58 | 0.07 -0.02 0.00 | 0.00 0.01 | -1.28 -1.30", "O9 | -1.55 0.04 -2.77 | -0.12 -0.05 -0.07 | 0.00 0.01 | -1.30 -1.32", "O10 | 0.06 -0.86 3.63 | 0.00 0.00 -0.01 | 0.00 0.00 | -1.32 -1.32", "Ga1 | 1.67 1.91 1.37 | 0.01 0.01 -0.03 | 0.00 0.01 | 2.00 2.00", "Zn1 | -1.72 1.85 1.35 | -0.01 0.00 -0.06 | 0.00 0.01 | 1.37 1.37", "In1 | 1.64 -1.93 -1.77 | -0.02 0.01 0.03 | 0.00 0.02 | 1.99 1.98", "In2 | -1.74 -1.94 -1.80 | 0.01 0.02 0.01 | 0.00 0.01 | 1.99 1.99"]}, "curves_in_HSE06": {"columns": "x | Q in u½Å | the cell's energy in eV above its own minimum, of W_In–v_Zn(+1) | of W_In–v_Zn(0). Brackets mark a point that the curve leaves out, as one charge's electrons are changing their state there or before it, and a dash one that wasn't obtained.", "points": ["-1.87 | -3.80 | 2.620 | –", "-1.40 | -2.84 | 1.414 | –", "-0.93 | -1.90 | 0.612 | –", "-0.46 | -0.94 | 0.147 | (0.971)", "0.00 | 0.00 | 0.000 | 0.637", "0.25 | 0.51 | 0.041 | 0.362", "0.50 | 1.02 | 0.161 | 0.161", "1.00 | 2.03 | 0.631 | 0.000", "1.47 | 2.98 | 1.332 | 0.139", "1.97 | 4.00 | 2.362 | 0.599", "2.48 | 5.04 | 3.700 | 1.400", "3.02 | 6.13 | 5.406 | 2.602"]}, "host_crystal": {"primitive_cell_Å": ["6.6346 0.0248 0.0275", "-1.6479 2.8543 0.0000", "1.6985 0.9806 8.6074"], "supercell_matrix": [[-2, -3, 1], [0, 3, -1], [-1, -3, -1]], "nearest_image_Å": 13.2, "means_over_directions_in_r²SCAN": {"optical_permittivity": 4.05, "static_permittivity": 11.9, "mean_longitudinal_optical_phonon_meV": 70}, "masses_of_one_band_and_valley_in_HSE06": {"electron": {"density_of_states": 0.25, "harmonic_mean": 0.25}, "hole": {"density_of_states": 2.1, "harmonic_mean": 1.7}}}, "notes_on_the_results": {"notes_with_values_in_HSE06_unless_they_name_another_method": ["In r²SCAN the level lies outside the gap, so one of the two charges would give up its carrier to a band."]}, "run_times": ["HSE06 relaxation and search for lower electronic states in our DFT code, 3 runs (167 atoms): 24 to 34 s each on one H100.", "HSE06 in our DFT code: both charges' relaxations, the points of both curves, and the searches for lower electronic states (167 atoms): 202 s on one H100.", "HSE06 relaxation of the perfect supercell, and band edges in the primitive cell, in our DFT code (168 atoms): 20 s on one H200.", "HSE06 electron–phonon couplings with the band edges in our DFT code (167 atoms): 151 s on one H100.", "DD-r²SCAN in our DFT code: both charges' relaxations, the points of both curves, and the searches for lower electronic states (167 atoms): 343 s on one H100.", "DD-r²SCAN relaxation of the perfect supercell, and band edges in the primitive cell, in our DFT code (168 atoms): 27 s on one H200.", "HISS in our DFT code: both charges' relaxations, the points of both curves, and the searches for lower electronic states (167 atoms): 302 s on one H100.", "HISS relaxation of the perfect supercell, and band edges in the primitive cell, in our DFT code (168 atoms): 41 s on one H200.", "r²SCAN in our DFT code: both charges' relaxations, the points of both curves, and the searches for lower electronic states (167 atoms): 1,142 s on 32 vCPUs (AMD EPYC 9755).", "r²SCAN relaxation of the perfect supercell, and band edges in the primitive cell, in our DFT code (168 atoms): 18 s on 32 vCPUs (AMD EPYC)."]}